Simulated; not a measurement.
{"material": "amorphous Ge₁₀Se₅₄Te₃₆", "family": "selector and phase-change alloys", "design": {"base": "Se", "second": "Ge", "second_percent": 10, "third": "Te", "third_percent": 36, "fourth": null, "fourth_percent": 0}, "nominal_atomic_percent": {"Ge": 10.0, "Se": 54.0, "Te": 36.0}, "method": "A learned potential (a NEP) cooled 6 melts of about 100 atoms (starting temperature 1200 K) at 0.7 K/ps, under 0.3 GPa, and another, PET-MAD, annealed them. r²SCAN+rVV10 then relaxed each glass's atoms and volume at 0 K. The melts were cooled under a load, which was chosen to bring six trial glasses near their measured densities. So fast a quench leaves more disorder than a real glass has, and the composition may really crystallise or unmix. The cells were relaxed in r²SCAN+rVV10 at one k-point, without spin, first by VASP and then more tightly by our DFT code, which moved a cell's atoms by up to 1.92 Å. The density, the neighbours, the spectrum and HSE06's levels are our DFT code's, of the cells as it left them. The moduli, the formation energy and any dielectric constant are VASP's, of the cells as VASP had left them. A cell counts as relaxed if no force is over 0.15 eV/Å. A learned potential proposes how the ions follow a strain or a field, and directions in which it slides are pinned. That can leave one cell's modulus a fifth too high. The moduli are Voigt's averages, an upper bound. Neighbours are counted within 0.4 Å of the sum of their covalent radii but not across four-membered rings, and their means are over the atoms. The mean bond length averages each kind of bond's median. The formation energy is from the elements' crystals and molecules, whose runs had their own cutoff and k-meshes, with no correction. The electrons' responses are plain r²SCAN's. The spectrum is our DFT code's, of independent electrons on a 2×2×2 mesh, with the empty bands raised by HSE06's shift. Tauc's line is fitted where α is 100,000 to 400,000 per cm. The index is at 1550 nm, from that spectrum alone. The index leaves out the defects' absorption, below the Tauc gap or under 0.25 eV in r²SCAN. From that cut up to the foot of the range of Tauc's fit, or to 0.2 eV above the cut if that is higher, ε₂ is capped by a curve of Tauc's form, (1 − cut/E)², which is scaled to meet the spectrum there, so that ε₂ falls to zero with no step. That shape is a choice. The index's standard error holds the cut and the cap still. A nearly gapless cell's index can be a fifth from the others'. The gap between a cell's HSE06 levels is left out where its gap at Γ in r²SCAN+rVV10 is under 0.25 eV, as such a cell may have a lower state with spin. In plain r²SCAN the mean gap of the cells whose HSE06 gaps are given is 0.45 eV at Γ, but 0.36 eV on the spectrum's mesh, so a gap at Γ can overstate a cell's band gap.", "check_against_measurements": {"summary": "Against measurements on chalcogenide films and glasses, this method's mean error, and its root-mean-square error in a change, were: density 3% low and 4% (32 cases, and 1 with no value); Young's modulus 14% low and 20% (32 cases); index 7% high and 11% (18 cases); dielectric constant κ 4% high and 24% (8 cases, and 2 with no value); Tauc gap 22% low and 29% (27 cases). Over amorphous materials of all sorts, they were 1% high and 2% for 50 bond lengths, and 1% high and 13% for 53 coordination numbers. Between like materials the Tauc gap did no better than predicting no change. There were too few cases to judge dielectric constant κ. No formation energy or thermal conductivity was compared. The check didn't have the cap on the spectrum, or our DFT code's relaxation, spectra and levels, so the errors with those are untested.", "properties": {"density": {"bar": "met", "least_change_taken_as_resolved": "10%"}, "Young's modulus": {"bar": "missed, with an error in a change of 20%, against a bar of 13% and 44% for predicting no change", "least_change_taken_as_resolved": "22%"}, "refractive index": {"bar": "missed, with an error in a change of 11%, against a bar of 3.5% and 22% for predicting no change", "least_change_taken_as_resolved": "13%"}, "mean bond length": {"bar": "missed, with an error in a change of 2.7% among films, against a bar of 2% and 22% for predicting no change", "least_change_taken_as_resolved": "4%"}, "mean coordination number": {"bar": "missed, with an error in a change of 13% (15% among films), against a bar of 10% and 69% for predicting no change", "least_change_taken_as_resolved": "17%"}}, "failed": {"Tauc gap, between like materials": "an error in a change of 29%, against a bar of 9% and 24% for predicting no change"}}, "density_g_per_cm3": {"mean": 4.864, "standard_error": 0.03, "cells": 6}, "youngs_modulus_gpa": null, "refractive_index": null, "static_dielectric_constant": {"mean": 18.098, "standard_error": 1.007, "cells": 2}, "tauc_gap_ev": {"mean": 0.948, "standard_error": 0.047, "cells": 6}, "mean_coordination": {"mean": 2.293, "standard_error": 0.012, "cells": 6}, "mean_bond_length_angstrom": {"mean": 2.532, "standard_error": 0.007, "cells": 6}, "formation_energy_ev_per_atom": {"mean": 0.011, "standard_error": 0.003, "cells": 6}, "reuss_lower_bound_on_youngs_modulus_gpa": null, "neighbours": {"Ge": {"Se": {"number": 3.917, "median_distance_angstrom": 2.386}, "Te": {"number": 0.083, "median_distance_angstrom": 2.622}}, "Se": {"Ge": {"number": 0.725, "median_distance_angstrom": 2.386}, "Se": {"number": 0.407, "median_distance_angstrom": 2.364}, "Te": {"number": 0.861, "median_distance_angstrom": 2.582}}, "Te": {"Ge": {"number": 0.023, "median_distance_angstrom": 2.622}, "Se": {"number": 1.292, "median_distance_angstrom": 2.582}, "Te": {"number": 0.954, "median_distance_angstrom": 2.834}}}, "spectrum": {"note": "Near and below the gap it includes the defect states that so fast a quench leaves. There one cell's transition can dominate, and so coarse a mesh can exaggerate it. Points that those lowest transitions dominate are left out.", "photon_energy_ev": [0.9, 1.4, 1.9, 2.4, 2.9, 3.4, 3.9], "epsilon_2": [2.696, 3.155, 7.641, 10.477, 11.48, 11.102, 9.338]}, "each_cells_hse06_gap_between_levels_at_gamma_ev": [0.574, 0.728, 1.16, 0.467, 0.566, null], "hse06_shift_of_the_spectrum_ev": 0.386, "each_cells_refractive_index": [null, 3.468, 3.231, 3.233, 3.449, 3.198], "notes_on_the_results": {"why_null": "Values of refractive_index and each_cells_refractive_index that aren't known to be sound are left out. Values of youngs_modulus_gpa and reuss_lower_bound_on_youngs_modulus_gpa that aren't known to be sound are left out.", "remarks": ["Cell 1 gave no response to a field. As VASP had left it, its gap in r²SCAN is under 0.25 eV on the spectrum's finer mesh, which is too narrow for a finite field, and its response is left out.", "Cell 4 gave no response to a field. As VASP had left it, its gap in r²SCAN is under 0.25 eV, which is too narrow for a finite field.", "HSE06's highest filled and lowest empty levels at Γ may be a defect's.", "HSE06's shift is how much further apart it puts the six levels on each side of the gap, on average, than r²SCAN does.", "Tauc's line is fitted to the cells' mean r²SCAN spectrum of independent electrons, raised by HSE06's shift, where α is 100,000 to 400,000 cm⁻¹.", "The cells that have a spectrum have a mean density of 4.864 g/cm³."]}, "run_times": ["melt and quench on a learned NEP in LAMMPS, and an anneal on PET-MAD-S 1.6, 6 runs (100 atoms): 1,155 to 1,234 s each on 4 vCPUs (AMD EPYC).", "r²SCAN+rVV10 relaxation in our DFT code, 6 runs (100 atoms): 82 to 619 s each on 8 vCPUs (AMD EPYC).", "r²SCAN optical spectrum and HSE06 levels in our DFT code, 6 runs (100 atoms): 120 to 327 s each on 16 vCPUs (AMD EPYC, Intel Xeon)."]}